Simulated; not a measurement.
{"formula": "SrMgP2O7", "space_group": "P2_1/c", "property": "dielectric response", "method": {"name": "r²SCAN perturbation theory, at 0 K", "program": "dft", "known_error": "In our tests against measurements, in r²SCAN, electronic permittivities of main-group and closed-shell compounds were typically 4% too high (65 crystals), and static ones under 20 were 4% off (85, mostly measured at room temperature)."}, "notes": ["The indices and the reflectance, at normal incidence, hold well below the gap and above the vibrations, and the polarisability is by Clausius and Mossotti's relation. A single permittivity is a mean over directions, and the single index and the reflectance follow from the mean electronic permittivity. The principal indices are listed lowest first, and the birefringence is their spread.", "Tensors have x along a and y in the plane of a and b, and a Born tensor is that of the atom at its site's listed position, with a row for each direction of the field. An element's sites are numbered in the structure's order.", "The listed frequencies are harmonic, at Γ and transverse, with each degenerate set given once. Stability away from Γ wasn't calculated.", "The remaining notes are on the crystal's structure and ground state.", "The gap in r²SCAN is typically 20 to 30% too narrow, by our tests."], "values": {"static_permittivity": 7.0, "electronic_permittivity": 2.57, "ionic_permittivity": 4.44, "refractive_index": 1.6, "principal_refractive_indices": [1.597, 1.604, 1.605], "birefringence": 0.008, "reflectance_below_the_gap": 0.054, "electronic_polarisability_Å3_per_formula_unit": 11.5, "static_permittivity_tensor": [[6.5, 0, 0.73], [0, 6.42, 0], [0.73, 0, 8.08]], "electronic_permittivity_tensor": [[2.57, 0, 0], [0, 2.57, 0], [0, 0, 2.55]], "born_charges_e": [{"site": "Sr", "mean": 2.54, "tensor": [[2.73, 0.05, 0.05], [-0.07, 2.51, -0.09], [-0.02, 0.03, 2.37]]}, {"site": "Mg", "mean": 2.15, "tensor": [[2.07, 0, -0.14], [0.14, 2.23, 0.06], [0.04, 0.08, 2.16]]}, {"site": "P1", "mean": 3.42, "tensor": [[3.32, -0.02, -0.02], [-0.03, 3.46, -0.07], [-0.08, 0.52, 3.48]]}, {"site": "P2", "mean": 3.4, "tensor": [[3.27, -0.07, -0.09], [-0.06, 3.56, -0.49], [-0.08, -0.07, 3.36]]}, {"site": "O1", "mean": -1.64, "tensor": [[-1.59, -0.06, -0.4], [-0.1, -1.16, 0.03], [-0.52, 0, -2.18]]}, {"site": "O2", "mean": -1.65, "tensor": [[-2.16, 0.13, 0.39], [0.03, -1.55, 0.09], [0.42, -0.03, -1.26]]}, {"site": "O3", "mean": -1.64, "tensor": [[-1.5, -0.24, 0.43], [-0.28, -1.73, 0.42], [0.4, 0.26, -1.69]]}, {"site": "O4", "mean": -1.66, "tensor": [[-1.77, 0.32, -0.36], [0.28, -1.58, 0.11], [-0.38, 0.2, -1.63]]}, {"site": "O5", "mean": -1.69, "tensor": [[-0.89, -0.17, 0.13], [-0.19, -2.2, 0.96], [0.14, 1.02, -1.99]]}, {"site": "O6", "mean": -1.59, "tensor": [[-2.17, -0.2, 0.05], [-0.25, -1.19, -0.04], [0.15, 0.1, -1.41]]}, {"site": "O7", "mean": -1.63, "tensor": [[-1.32, -0.19, -0.05], [-0.18, -2.35, 0.17], [-0.07, 0.2, -1.21]]}], "infrared_active_frequencies_cm-1": [91, 96, 99, 111, 113, 118, 123, 136, 155, 156, 166, 174, 184, 189, 198, 208, 212, 214, 243, 265, 272, 307, 314, 322, 327, 338, 359, 370, 371, 380, 388, 400, 401, 431, 434, 497, 497, 523, 538, 542, 551, 551, 553, 581, 588, 631, 639, 736, 738, 944, 960, 1010, 1013, 1041, 1044, 1093, 1096, 1103, 1104, 1127, 1156, 1183, 1192], "permittivity_that_each_adds": [0.04, 0.2, 0.07, 0.14, 0.02, 0.81, 0.01, 0.17, 0.43, 0.0, 0.11, 0.33, 0.02, 0.0, 0.1, 0.0, 0.13, 0.01, 0.04, 0.01, 0.01, 0.23, 0.02, 0.15, 0.08, 0.0, 0.07, 0.02, 0.02, 0.02, 0.03, 0.0, 0.18, 0.0, 0.03, 0.0, 0.08, 0.13, 0.11, 0.0, 0.01, 0.02, 0.03, 0.04, 0.0, 0.0, 0.01, 0.02, 0.01, 0.07, 0.09, 0.01, 0.01, 0.0, 0.02, 0.02, 0.02, 0.0, 0.14, 0.05, 0.03, 0.01, 0.0], "other_optical_frequencies_cm-1": [64, 72, 88, 98, 104, 119, 122, 129, 129, 135, 137, 153, 160, 166, 169, 177, 179, 185, 201, 218, 218, 239, 283, 288, 298, 310, 319, 325, 337, 349, 349, 375, 388, 393, 409, 410, 442, 447, 497, 499, 533, 541, 550, 551, 558, 583, 588, 593, 623, 643, 759, 761, 944, 968, 1006, 1008, 1060, 1063, 1076, 1082, 1098, 1098, 1119, 1128, 1155, 1190], "highest_polar_longitudinal_frequency_cm-1": 1213}, "structure": {"cell": {"a": 5.312, "b": 8.291, "c": 13.748, "beta": 112.15}, "sites": [["Sr", "4e", 0.0077, 0.1609, 0.2213], ["Mg", "4e", 0.2854, 0.6493, 0.6089], ["P", "4e", 0.3355, 0.2, 0.02], ["P", "4e", 0.4218, 0.0352, 0.6672], ["O", "4e", 0.1081, 0.1892, 0.9123], ["O", "4e", 0.203, 0.0635, 0.7109], ["O", "4e", 0.2748, 0.0966, 0.1007], ["O", "4e", 0.312, 0.6165, 0.7642], ["O", "4e", 0.3239, 0.1143, 0.5526], ["O", "4e", 0.3797, 0.668, 0.4773], ["O", "4e", 0.4734, 0.6409, 0.1534]], "relaxed_in": "r²SCAN", "starting_structure": "a measured one from the Crystallography Open Database"}, "ground_state": {"method": "r²SCAN", "program": "dft", "energy_above_hull_meV_per_atom": 0, "magnetic_order": "none"}, "notes_on_the_results": {"notes": ["Of the 4.44 that the ions add to the mean permittivity, 0.81 comes from the vibration at 118 cm⁻¹ (kinetic energy 69% Sr and 21% O) and 0.43 from that at 155 cm⁻¹ (49% O and 45% Sr). The lowest vibration that adds 0.1 or more is at 96 cm⁻¹ (72% O and 14% Mg), and adds 0.20. The polar vibrations' mean frequency, weighted by what each adds and taken over inverse squares, is 166 cm⁻¹.", "The lowest optical vibration's kinetic energy is 64% Sr, 22% O and 10% P, and the highest one's 59% O and 41% P.", "The structure's symmetry forbids piezoelectricity."]}, "run_times": {"this_property": ["r²SCAN DFPT Γ-point phonons, permittivity and Born charges with their ground state (44 atoms, 24 k-points, further k-points of its own for the field's response): 2.5 min on 16 vCPUs (AMD EPYC)."]}}